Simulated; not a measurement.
{"title": "The resistivity that dilute Pd adds to Rh", "method": "Plane-wave PAW DFT in our DFT code, at 570 eV with a Fermi–Dirac smearing of 0.1 eV. In a small cell of 64 sites, r²SCAN relaxed each defect from one or more shaken starts with no symmetry, and the lowest end was searched for lower electronic and magnetic states in each functional but LAK, which is run without spin, and only where r²SCAN finds no moment. A moment that gains under 0.01 eV is dropped. That form, and up to two within 0.2 eV of it, were then relaxed with their symmetry held in a large cell of 216 sites at the crystal's own lattice, which chose between them. The resistivity is that of a lone defect in the infinite metal, to all orders in the large cell's self-consistent potential (on 4×4×4 k-points), and is averaged over its equivalent sites and orientations. One at.% is one defect for each 100 of the crystal's atoms. PBEsol, RPBE and LAK take the same structure, scaled to their own volume of the crystal. It's the cold, dilute limit, with no phonons, clusters or Kondo effect, and with no spin–orbit coupling unless that is named.", "our tests": "In our r²SCAN tests on about ten symmetric defects in six good metals, a denser mesh or a smearing of 0.04 eV changed the resistivity by at most 2%, and a cell of half the size by at most 4% (or 5% for one very weak scatterer). On 28 impurities' places, about twice as many fresh starts of the same kinds found nothing lower by more than about 0.01 eV, but other kinds of start often did. The functionals' spread is no bound on the error. Where H, B, C, N, O, F, P, S, Cl or Ar stands for a host atom, it was also searched from farther off that site. That found a lower form or pair at about one site in five, as their records say. Other guests had that search only in a few roomy hosts. About 600 of the searched sites also had a wider search in VASP, which led to a still lower form or pair at about 4% of them, so some of the rest probably have one too.", "lab check": "This method passed its lab check on elemental metals. The main method differed from the measured residual resistivities of 67 solutes and vacancies, in 12 elemental metals, by 30% on average, where our limit for passing is 35%. The 6 vacancies were off by a factor of 1.6 on average (5 too high), and the 12 solutes in cobalt by a factor of 1.6 on average (11 too low). The worst was a magnetic solute, too low by a factor of 4.9 in r²SCAN, but within a quarter in three other functionals. The main method differed from 6 less certain values, among them Ru's only two, by a factor of 2.3 on average. We found no measurement for Rh, Ir or a compound.", "host": {"formula": "Rh", "structure": "fcc", "space group": "Fm-3m (225)", "a, b and c in r²SCAN, Å": [3.802, 3.802, 3.802]}, "defects": [{"defect": "Pd on the Rh site", "the added resistivity in the dilute limit, in µΩ·cm per at.%, as a mean over directions": {"r²SCAN": 0.668, "PBEsol": 0.633, "RPBE": 0.668, "LAK": 0.731}, "the methods' range, as % of their mean": 15, "that resistivity from the small cell, in r²SCAN": {"relaxed": 0.641, "with the host's atoms left on their sites": 0.554}, "the relaxed defect, in r²SCAN": {"nearest atoms' distances from it, Å (and those of their sites in the perfect crystal)": ["12 Rh at 2.71 (2.69)"], "largest move of a host atom, Å": 0.02, "swelling of the crystal at a fixed number of sites, Å³, from the stress": 1.2, "Bader charge, e": -0.09}, "search": {"starts": 1}}], "series": ["The resistivity of Pd in place of an atom in conductors for wiring", "The resistivity of foreign atoms on the Rh site of Rh"], "structures, in r²SCAN": {"crystal": {"primitive vectors, Å": [[0.0, 1.9011, 1.9011], [1.9011, 0.0, 1.9011], [1.9011, 1.9011, 0.0]], "atoms, Å": ["Rh 0 0 0"], "supercell, in primitive vectors": [[6, 0, 0], [0, 6, 0], [0, 0, 6]]}, "Pd on the Rh site": {"place in the crystal, Å": [0.0, 0.0, 0.0], "nearest atoms, from there": ["Pd 0 0 0", "Rh 1.915 1.915 0", "Rh -1.915 -1.915 0", "Rh 1.915 0 1.915", "Rh 0 -1.915 1.915", "Rh -1.915 0 -1.915", "Rh 0 1.915 -1.915", "Rh 0 1.915 1.915", "Rh -1.915 0 1.915", "Rh -1.915 1.915 0", "Rh 0 -1.915 -1.915", "Rh 1.915 0 -1.915", "Rh 1.915 -1.915 0", "Rh 0 0 3.798", "Rh 0 3.798 0", "Rh -3.798 0 0", "Rh 3.798 0 0", "Rh 0 -3.798 0", "Rh 0 0 -3.798"]}}, "run_times": ["r²SCAN relaxation of the perfect crystal in our DFT code (1 atoms): 4 s on 8 vCPUs (AMD EPYC).", "r²SCAN relaxations from several starts, without symmetry, in our DFT code (64 atoms): 571 s on 16 vCPUs (AMD EPYC).", "r²SCAN search for lower electronic states in our DFT code (64 atoms): 379 s on 16 vCPUs (AMD EPYC).", "PBEsol stresses of the perfect crystal, for its volume, in our DFT code (1 atoms): 6 s on 8 vCPUs (AMD EPYC).", "PBEsol search for lower electronic states in our DFT code (64 atoms): 179 s on 16 vCPUs (AMD EPYC).", "RPBE stresses of the perfect crystal, for its volume, in our DFT code (1 atoms): 6 s on 8 vCPUs (AMD EPYC).", "RPBE search for lower electronic states in our DFT code (64 atoms): 173 s on 16 vCPUs (AMD EPYC).", "r²SCAN relaxation in our DFT code (216 atoms): 116 s on 16 vCPUs (AMD EPYC).", "r²SCAN residual resistivity in our DFT code, 3 runs (64 to 216 atoms): 47 to 410 s each on 16 vCPUs (AMD EPYC).", "PBEsol residual resistivity in our DFT code (216 atoms): 292 s on 16 vCPUs (AMD EPYC).", "RPBE residual resistivity in our DFT code (216 atoms): 370 s on 16 vCPUs (AMD EPYC).", "LAK stresses of the perfect crystal, for its volume, in our DFT code (1 atoms): 7 s on 8 vCPUs (AMD EPYC).", "residual resistivity in our DFT code, with no result as it ran out of memory: 322 s on 16 vCPUs (AMD EPYC).", "LAK residual resistivity in our DFT code (216 atoms): 29 s on one H100.", "r²SCAN single point on the perfect supercell in our DFT code, 2 runs (64 to 216 atoms): 8 to 53 s each on 16 vCPUs (AMD EPYC).", "PBEsol single point on the perfect supercell in our DFT code (216 atoms): 42 s on 16 vCPUs (AMD EPYC).", "RPBE single point on the perfect supercell in our DFT code (216 atoms): 40 s on 16 vCPUs (AMD EPYC).", "r²SCAN stresses of the perfect crystal, for its volume, in our DFT code (1 atoms): 9 s on 8 vCPUs (AMD EPYC)."]}